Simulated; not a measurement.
{"formula": "K3Tl4InBr8", "space_group": "R-3m", "property": "band gap", "method": {"name": "HSE06, without phonons or spin–orbit coupling, but for the values that name the coupling", "program": "dft", "known_error": "In our tests on ten halides of Tl or Pb, HSE06 without spin–orbit coupling missed the measured gap by 0.3 eV on average, either way."}, "notes": ["Whether the gap is direct is left open, since the calculated cell is nearly 4 copies of a smaller one, whose bands it folds together.", "The change that spin–orbit coupling makes to the gap is from HSE06 made self-consistent with it.", "In our tests on five halides of Tl or Pb, HSE06's gap with the coupling was 0.4 to 1.0 eV narrower than the measured one."], "values": {"band_gap_eV": 2.66, "gap_type": null, "least_direct_gap_eV": null, "band_gap_with_spin_orbit_eV": 2.34}, "structure": {"cell": {"a": 9.278, "c": 22.906}, "sites": [["K", "9d", 0.5, 0, 0.5], ["Tl", "3a", 0, 0, 0], ["Tl", "9e", 0.5, 0, 0], ["In", "3b", 0, 0, 0.5], ["Br", "6c", 0, 0, 0.2478], ["Br", "18h", 0.1655, 0.8345, 0.0853]], "relaxed_in": "r²SCAN+rVV10", "starting_structure": "a calculated one from the Alexandria database"}, "ground_state": {"method": "r²SCAN+rVV10", "program": "dft", "energy_above_hull_meV_per_atom": 28, "band_gap_eV": 2.24, "band_gap_with_spin_orbit_eV": 1.93, "magnetic_order": "none"}, "run_times": {"this_property": ["HSE06 single point with band energies (16 atoms, 16 k-points, bands at 1 k-point): 13 s on 16 vCPUs (AMD EPYC).", "HSE06 single point (16 atoms, 9 k-points): 8 s on 16 vCPUs (AMD EPYC).", "HSE06+SOC single point (16 atoms, 9 k-points): 37 s on 16 vCPUs (AMD EPYC).", "Together these used 15 vCPU-minutes."]}}